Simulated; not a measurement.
{"formula": "Sr3Pt2P3", "space_group": "Cmcm", "property": "optical response and colour of a metal", "method": {"name": "r²SCAN", "program": "dft", "known_error": "In our tests on 21 metals, its reflectance near 633 nm missed the measured one by 4 percentage points in the median, but by 19 to 28 in copper, TiN and AuAl₂, and in an earlier test by 38 in VN."}, "notes": ["The spectrum is that of independent particles, without local fields or spin–orbit coupling. The free electrons' damping isn't calculated, but taken as 0.1 eV. The transitions between bands are smeared by 0.1 eV, and their lifetimes, which would smooth peaks and dips, are left out.", "A reflectance is a flat surface's at normal incidence, and the colour is that of its mirror reflection in daylight. They and ε are means over polarisations. The film is free-standing and has that mean ε, and the sunlight is AM1.5G. The sphere is far smaller than the wavelength, and a value for a range is a mean over photon energy. The dip is the lowest clear local minimum from 390 to 750 nm, and its place is only rough.", "The lowest plasmon is taken as the first energy at which ε₁ rises through zero with an ε₂ under 2, or under 5 if that zero is sharp. The strongest peak of energy loss can lie far higher. Over 8 eV ε₁ often grazes zero, so the plasmon can be many eV wide, and another zero could have counted. Its energy hasn't been tested against measurement."], "caution": "Some of these results are doubtful; see the notes after them.", "structure": {"cell": {"a": 4.217, "b": 11.125, "c": 15.496}, "sites": [["Sr", "4c", 0, 0.0467, 0.25], ["Sr", "8f", 0, 0.3438, 0.094], ["Pt", "8f", 0, 0.3712, 0.6168], ["P", "4c", 0, 0.7525, 0.25], ["P", "8f", 0, 0.0698, 0.0539]], "relaxed_in": "r²SCAN", "starting_structure": "a calculated one from the Alexandria database"}, "values": {"unscreened_plasma_energy_of_free_electrons_eV": 2.5, "least_unscreened_plasma_energy_over_polarisations_eV": 1.18, "polarisation_of_plasmon_and_onset": "along a", "lowest_plasmon_eV": 14.53, "interband_onset_eV": null, "reflectance_percent": {"450 nm": 35, "550 nm": 36, "633 nm": 33, "650 nm": 33}, "permittivity_at_633_nm": {"ε1": 6.9, "ε2": 8.0}, "dip_in_reflectance": {"wavelength_nm": 640, "reflectance_percent": 33}, "interband_ε2": {"0.5 eV": 5.2, "0.75 eV": 11, "1 eV": 11, "1.25 eV": 11, "1.5 eV": 12, "2 eV": 8.1, "3 eV": 10, "5 eV": 5.7}, "colour_CIELAB": {"L*": 66, "a*": -2, "b*": 0, "C*": 2}, "sunlight_absorbed_by_an_opaque_piece_percent": 61, "daylight_through_a_10_nm_film_percent": 41, "width_of_hyperbolic_range_eV": 0.54, "absorption_of_a_small_sphere_in_water_um2_per_um3": {"400 to 700 nm": 14, "700 to 1350 nm": 7.0}, "mean_interband_ε2_from_800_to_2500_nm": 10}, "ground_state": {"method": "r²SCAN", "program": "dft", "energy_above_hull_meV_per_atom": 72, "magnetic_order": "none"}, "notes_on_the_results": {"notes": ["The free electrons' plasma energy is 2.50 eV (4.0 along a, 1.2 along b and 1.2 along c). The plasmon is given for light polarised along a, where the crystal conducts best. That polarisation's ε₁ first rises through zero at 0.99 eV, but with an ε₂ of 7.1 that is too damped to count as a plasmon. The lowest zero that is sharp, or has little loss, is the plasmon at 14.53 eV.", "Up to 8 eV, the mean ε₂ of the transitions between bands has local peaks of 12 at 1.4 eV and 10 at 2.2 eV. For light polarised along a, the ε₂ of the transitions between bands is already over 1 at 0.3 eV, the lowest energy that is looked at, so no onset is given. A clear window, in which it stays under 1 just above the plasmon, is looked for only where the plasmon lies under 5 eV.", "At 633 nm, depending on the polarisation, it reflects 29% along a, 33% along b and 35% along c, a contrast of 6 points.", "Between 0.5 and 5 eV, a small sphere of it in water absorbs with its most prominent peak at 1.84 eV, where its cross-section for each volume is 11 μm² per μm³ and ε is 3.2 + 7.3i for the polarisation that absorbs most. By 5 eV that cross-section has risen further, to 53. The sphere's plasmon needs ε₁ near −3.5 and a small ε₂.", "From 0.3 eV, the lowest energy that is looked at, to 0.84 eV the crystal is hyperbolic: ε₁ is negative for one polarisation and positive for another, and in both larger in size than ε₂. The loss matters least at 0.34 eV, where ε is −107 + 43i along a, 3.4 + 3.9i along b and 19 + 6.3i along c. Its upper end is set by the negative ε₁, and just beyond it ε is −7.1 + 7.5i along a.", "Its free electrons move almost only along one direction. Such a metal often opens a gap by a Peierls distortion, which needs a larger cell or less symmetry than the relaxation allows."]}, "run_times": {"this_property": ["r²SCAN single point with independent-particle optics (16 atoms, 160 k-points, 40-point k-mesh for the optics, 234 bands, k·p interpolation between the k-points): 5.3 min on 4 vCPUs (Intel Xeon)."]}}